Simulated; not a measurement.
{"formula": "Ba2NbSbO6", "space_group": "Pmmn", "property": "spin–orbit splittings at the band edges", "method": {"name": "r²SCAN with spin–orbit coupling", "program": "dft", "known_error": "In our tests on 11 semiconductors with no atom heavier than tellurium, r²SCAN's split-off energies were typically 5% under the measured ones (in Carrier and Wei, arXiv:cond-mat/0403409), while its gaps are usually too narrow, and its spin splittings have had only one test against measurement (Sakano et al., arXiv:1205.3005)."}, "notes": ["The bands, and so the gap, were made self-consistent with spin–orbit coupling, with no atom moved.", "The crystal has an inversion, which with time reversal keeps every level twofold, so no band's spins are split.", "Coordinates of k are in the reciprocal axes of the conventional cell.", "The remaining notes are on the crystal's structure and ground state.", "The gap in r²SCAN is typically 20 to 30% too narrow, by our tests."], "values": {"r²SCAN_gap_without_the_coupling_eV": 2.44, "r²SCAN_gap_with_the_coupling_eV": 2.42, "valence_top_at": "zone-boundary point k = (0, 0, 0.5)", "conduction_bottom_at": "zone-boundary point k = (0, 0, 0.5)", "valence_spin_splitting_meV": 0, "valence_spin_splitting_coefficient_α_eV_Å": 0, "conduction_spin_splitting_meV": 0, "conduction_spin_splitting_coefficient_α_eV_Å": 0}, "structure": {"origin_choice": 2, "cell": {"a": 6.048, "b": 8.28, "c": 6.477}, "sites": [["Ba", "4e", 0.25, 0.5066, 0.2396], ["Nb", "2a", 0.25, 0.25, 0.769], ["Sb", "2b", 0.25, 0.75, 0.7797], ["O", "4e", 0.25, 0.0149, 0.8211], ["O", "4f", 0.0164, 0.25, 0.5835], ["O", "4f", 0.5004, 0.25, 0.0215]], "relaxed_in": "r²SCAN", "starting_structure": "a calculated one from the Alexandria database"}, "ground_state": {"method": "r²SCAN", "program": "dft", "energy_above_hull_meV_per_atom": 90, "magnetic_order": "none"}, "notes_on_the_results": {"notes": ["Without the coupling, neither edge is a threefold level that lies clear of the other bands, so no split-off energy is given."]}, "run_times": {"this_property": ["r²SCAN+SOC single point with band energies (20 atoms, 36 k-points, with a search for the band edges over many further k-points): 19 s on 16 vCPUs (AMD EPYC)."]}}